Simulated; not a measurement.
{"formula": "MgO", "space_group": "P6_3mc", "property": "lattice thermal conductivity", "of": {"temperature_K": 300}, "method": {"name": "the phonons' Boltzmann equation with three-phonon, four-phonon and isotope scattering, and wave-like tunnelling between branches, on forces from r²SCAN", "program": "The DFT code, phono3py 4.13 and FourPhonon 1.3, with our own scripts for the force constants", "known_error": "In our test of r²SCAN near 300 K on 44 crystals that are bonded in three dimensions, it lay typically 13% above single crystals' measured values and 50% above polycrystals', and one in ten was off by a factor of 2."}, "notes": ["The conductivity is a mean over directions, for the perfect lattice as it is at 0 K, whether or not that survives to this temperature.", "The force constants were fitted to the forces in 108 randomly displaced supercells, with Born charges found by perturbation theory with r²SCAN.", "The strongest bonds set the cubic forces' share, which says little of a loosely held atom.", "The carriers' medians are weighted by the heat that each mode carries, and that of the free path needn't be the product of the other two. These medians follow whichever modes still carry the heat, so more scattering can raise them.", "Branches are counted from the lowest at each wavevector.", "The phonons' mesh has 1,445 wavevectors, and a listed mode's share of the heat is that of all its equivalent wavevectors together. The modes nearest Γ also stand for the longer waves that the mesh misses, so their shares, and those of the lowest frequencies, depend on the mesh.", "The grains' walls are taken to scatter every phonon. The values by axis within one grain include tunnelling.", "An element's sites are numbered in the order in which the structure lists them.", "Wavevectors q are in the reciprocal axes of the conventional cell.", "The remaining notes are on the crystal's structure and ground state.", "The gap in r²SCAN is typically 20 to 30% too narrow, by our tests."], "structure": {"cell": {"a": 3.247, "c": 10.397}, "sites": [["Mg", "2a", 0, 0, 0], ["Mg", "2b", "1/3", "2/3", 0.2486], ["O", "2a", 0, 0, 0.3087], ["O", "2b", "1/3", "2/3", 0.0591]], "relaxed_in": "r²SCAN", "starting_structure": "a calculated one from the Alexandria database"}, "values": {"conductivity_W_per_m_K": 85, "conductivity_by_axis_W_per_m_K": {"a": 91, "b": 91, "c": 75}, "isotopically_pure_conductivity_W_per_m_K": 95, "conductivity_in_100_nm_grains_W_per_m_K": 50, "conductivity_by_axis_within_one_100_nm_grain_W_per_m_K": {"a": 53, "b": 53, "c": 43}, "frequency_below_which_heat_is_carried_in_100_nm_grains_cm-1": {"50%": 213, "90%": 393}, "percent_of_heat_by_the_lowest_three_branches_in_100_nm_grains": 33, "lattice_thermal_diffusivity_mm2_per_s": 34, "isochoric_heat_capacity_MJ_per_m3_K": 2.52, "heat_carriers": {"median_free_path_nm": 58, "median_speed_km_per_s": 4.7, "median_lifetime_ps": 11, "percent_of_heat_capacity_that_carries_half_the_heat": 8.6}, "frequency_below_which_heat_is_carried_cm-1": {"50%": 182, "90%": 353}, "percent_of_heat_by_frequency_cm-1": {"0 to 50": 5, "50 to 100": 17, "100 to 150": 17, "150 to 200": 19, "200 to 250": 17, "250 to 300": 10, "300 to 350": 6, "350 to 400": 4, "400 to 450": 3, "over 450": 3}, "percent_of_heat_by_branch": {"1": 11, "2": 14, "3": 18, "4": 11, "5": 9, "6": 5, "7 to 24": 31}, "modes_that_carry_the_most_heat": [{"branch": 3, "at": "q = (1/17, 0, 0)", "equivalent_wavevectors": 6, "frequency_cm-1": 59, "speed_km_per_s": 8.4, "lifetime_ps": 130, "percent_of_heat": 3.4}, {"branch": 3, "at": "q = (1/17, 0, 1/5)", "equivalent_wavevectors": 12, "frequency_cm-1": 77, "speed_km_per_s": 8.1, "lifetime_ps": 60, "percent_of_heat": 2.7}, {"branch": 2, "at": "q = (1/17, 0, 1/5)", "equivalent_wavevectors": 12, "frequency_cm-1": 46, "speed_km_per_s": 5.3, "lifetime_ps": 87, "percent_of_heat": 1.7}, {"branch": 1, "at": "q = (1/17, 0, 1/5)", "equivalent_wavevectors": 12, "frequency_cm-1": 40, "speed_km_per_s": 4.2, "lifetime_ps": 74, "percent_of_heat": 0.9}, {"branch": 5, "at": "q = (1/17, 0, 2/5)", "equivalent_wavevectors": 12, "frequency_cm-1": 120, "speed_km_per_s": 8.3, "lifetime_ps": 26, "percent_of_heat": 0.9}, {"branch": 3, "at": "q = (0, 0, 1/5)", "equivalent_wavevectors": 2, "frequency_cm-1": 58, "speed_km_per_s": 9.0, "lifetime_ps": 77, "percent_of_heat": 0.8}, {"branch": 2, "at": "q = (2/17, 1/17, 1/5)", "equivalent_wavevectors": 24, "frequency_cm-1": 87, "speed_km_per_s": 4.8, "lifetime_ps": 32, "percent_of_heat": 0.8}, {"branch": 2, "at": "q = (1/17, 0, 0)", "equivalent_wavevectors": 6, "frequency_cm-1": 31, "speed_km_per_s": 4.4, "lifetime_ps": 100, "percent_of_heat": 0.8}], "heat_capacity_weighted_anharmonic_linewidth_percent_of_frequency": 0.37, "cubic_forces_at_classical_thermal_displacements_percent_of_harmonic": 17, "four_phonon_percent_of_heat_carrying_phonons_scattering": 4, "tunnelling_percent_of_conductivity": 0}, "measured": ["Measured on MgO (Fm-3m): thermal conductivity 40 W/(m K) (ceramic, 298 K, approximate typical value, dense, fine-grained).", "Measured on MgO (Fm-3m): thermal conductivity 36 W/(m K) (filler material).", "Measured on MgO (Fm-3m): thermal conductivity 53 W/(m K) (300 K, time-domain thermoreflectance).", "Measured on MgO (Fm-3m): thermal conductivity 40 W/(m K) (298 K).", "Measured on MgO (Fm-3m): thermal conductivity 60 W/(m K) (295 K).", "Measured on MgO (magnesia, Fm-3m): thermal conductivity 37 W/(m K) (298 K).", "Measured on MgO (Fm-3m): thermal conductivity 37.7 W/(m K) (298 K).", "Measured on MgO (Fm-3m): thermal conductivity 36 W/(m K) (approximate value).", "Measured on MgO (cubic, Fm-3m): thermal conductivity 36 W/(m K)."], "ground_state": {"method": "r²SCAN", "program": "dft", "energy_above_hull_meV_per_atom": 135, "magnetic_order": "none"}, "notes_on_the_results": {"notes": ["The conductivity would be 5% higher without four-phonon scattering, and 12% lower in the relaxation-time approximation.", "Our own correction for the longest sound waves, which phono3py's mesh samples poorly, gives 5% of the conductivity.", "By the fitted force constants, the lowest optical mode at Γ is 117 cm⁻¹, moving the atoms mostly perpendicular to c, with 61% of its kinetic energy on Mg (40% on Mg2 and 21% on Mg1) and 39% on O (22% on O1 and 16% on O2); and the lowest mode of the waves that double the cell, at A, is 66 cm⁻¹, moving the atoms mostly perpendicular to c, with 61% of its kinetic energy on Mg (31% on Mg2 and 30% on Mg1) and 39% on O (20% on O1 and 20% on O2). A mode can be low because its atoms are heavy, so these shares needn't show which atom is held most loosely.", "A separate calculation of its harmonic spectrum, by frozen waves, found no imaginary mode at its own wavevectors.", "The remaining notes are on the crystal's structure and ground state.", "The crystal lies 135 meV per atom above another structure of this formula, a measured one (COD 9006768) in space group Fm-3m."]}, "run_times": {"this_property": ["Drawing of randomly displaced supercells: 1 s on 4 vCPUs (AMD EPYC).", "r²SCAN single point, 110 runs: from 5 s (24 atoms, 16 k-points) to 34 s (40 atoms, 12 k-points) on 4 vCPUs, summing to 37 min.", "r²SCAN single point, 2 runs (40 atoms, 24 k-points): 9 to 13 s each on 16 vCPUs (Intel Xeon).", "r²SCAN DFPT permittivity and Born charges with their ground state (8 atoms, 147 k-points, further k-points of its own for the field's response): 20 s on 4 vCPUs (Intel Xeon).", "phono3py and FourPhonon, phonon Boltzmann transport with three-phonon scattering and randomly sampled four-phonon processes, after a fit of force constants to given forces (8 atoms, 1,445 three-phonon q-points): 3.4 min on 16 vCPUs (AMD EPYC).", "Together these used 3.5 vCPU-hours."]}}